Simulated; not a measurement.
{"formula": "Ni6PdPt3", "space_group": "P2_1/m", "property": "band gap", "method": {"name": "HSE06, without phonons or spin–orbit coupling", "program": "dft", "known_error": "In our tests HSE06 closed several narrow gaps, of up to 0.3 eV, and an optical one of 0.75 eV. A zero can also be false where the real crystal has a lower symmetry."}, "notes": ["The remaining notes are on the crystal's structure and ground state.", "r²SCAN can give a metal moments that are too large, or that the real one lacks, and can choose the wrong order."], "values": {"band_gap_eV": 0.0}, "structure": {"cell": {"a": 6.973, "b": 4.253, "c": 9.147, "beta": 110.54}, "sites": [["Ni", "2e", 0.0032, 0.25, 0.174], ["Ni", "2e", 0.0102, 0.25, 0.6722], ["Ni", "2e", 0.1985, 0.25, 0.9687], ["Ni", "2e", 0.3983, 0.25, 0.7656], ["Ni", "2e", 0.6126, 0.25, 0.5693], ["Ni", "2e", 0.8105, 0.25, 0.3707], ["Pd", "2e", 0.6102, 0.25, 0.0716], ["Pt", "2e", 0.1979, 0.25, 0.4731], ["Pt", "2e", 0.4162, 0.25, 0.2766], ["Pt", "2e", 0.8141, 0.25, 0.8685]], "relaxed_in": "r²SCAN", "starting_structure": "a calculated one from the Alexandria database"}, "ground_state": {"method": "r²SCAN", "program": "dft", "energy_above_hull_meV_per_atom": 49, "band_gap_eV": 0.0, "band_gap_with_spin_orbit_eV": 0.0, "magnetic_order": "ferromagnetic"}, "notes_on_the_results": {"notes": ["Neither spin has a gap at the Fermi level in HSE06."]}, "run_times": {"this_property": ["HSE06 single point with band energies (20 atoms, 70 k-points, bands at 16 k-points, spin-polarised): 4.7 min on 32 vCPUs (Intel Xeon).", "HSE06 single point (20 atoms, 70 k-points, spin-polarised): 8.1 min on 16 vCPUs (Intel Xeon).", "Together these used 4.7 vCPU-hours."]}}